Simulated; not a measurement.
{"formula": "Fr3PoF8", "space_group": "I-42m", "property": "electric field gradients and quadrupole couplings", "method": {"name": "r²SCAN", "program": "dft", "known_error": "In our tests on 74 crystals, none a known magnet or with a U, 83 quadrupole couplings lay typically 10% from the measured ones, but small ones can be far off, and in four salts with nearly degenerate d orbitals Fe's Mössbauer splittings were mostly 1.6 to 3 times too large."}, "notes": ["The gradients are for atoms at rest. Vzz is the tensor's principal value of largest size. A site's number counts its element's sites in the structure's order.", "Spin–orbit coupling is left out, which can move the gradients at and beside Po. In our tests it moved some heavy elements' by next to nothing, and Bi's in Bi₂Se₃ by over half.", "We haven't compared a gradient at Fr1, Fr2 and Po with measurement, so the known error doesn't cover it.", "The gradients are those of the magnetic state, whose order, uneven filling of the orbitals or slight distortion can give a site a gradient or an asymmetry that the structure's symmetry forbids. Where it makes a site's atoms differ, the largest is given.", "The remaining notes are on the crystal's structure and ground state.", "Nearly all the compounds of Fr and Po from which the hull is built are copies of like elements' compounds, so a missing competing phase is likelier than usual.", "Without a U, r²SCAN can turn an insulating oxide or halide with moments into a metal.", "r²SCAN can give a metal moments that are too large, or that the real one lacks, and can choose the wrong order."], "caution": "The crystal's structure or ground state is in some doubt; see the notes after the results.", "structure": {"cell": {"a": 7.417, "c": 9.447}, "sites": [["Fr", "2a", 0, 0, 0], ["Fr", "4d", 0, 0.5, 0.25], ["Po", "2b", 0, 0, 0.5], ["F", "8i", 0.1207, 0.1207, 0.3133], ["F", "8i", 0.1968, 0.1968, 0.5646]], "relaxed_in": "r²SCAN", "starting_structure": "a guess, made by putting other elements into another crystal's structure, with its cell estimated from like compounds, by learned potentials and a fit to DFT's volumes"}, "values": {"sites": {"Fr1": {"Vzz_1e21_V_per_m2": -18.2, "asymmetry": 0.0}, "Fr2": {"Vzz_1e21_V_per_m2": 35.9, "asymmetry": 0.0}, "Po": {"Vzz_1e21_V_per_m2": -7.81, "asymmetry": 0.0}, "F1": {"Vzz_1e21_V_per_m2": 13.3, "asymmetry": 0.13, "Vzz_axis": "towards a neighbouring Po"}, "F2": {"Vzz_1e21_V_per_m2": 13.1, "asymmetry": 0.32, "Vzz_axis": "towards a neighbouring Po"}}}, "ground_state": {"method": "r²SCAN", "program": "dft", "energy_above_hull_meV_per_atom": 0, "magnetic_order": "ferromagnetic", "kind_of_order_is_decided_in_this_method": false}, "notes_on_the_results": {"notes": ["By Löwdin's projections, F1's p orbital along the axis of Vzz holds 1.74 electrons, and the two across it 1.96 each on average; F2's p orbital along the axis of Vzz holds 1.74 electrons, and the two across it 1.96 each on average. These counts move charge from anions to cations, so they compare only between sites with like neighbours, and to about 0.03 electron. In our tests such counts followed large changes of a gradient, but not always those of about 10%.", "At Fr1, Fr2 and Po, a coarser mesh of k-points may change the gradient by up to a quarter, or by 0.04 × 10²¹ V/m² where it is small.", "The remaining notes are on the crystal's structure and ground state.", "The magnetic order is undecided, since a rougher run with opposed spins, which are slight within the atomic spheres, ended near or below parallel spins and wasn't followed up."]}, "run_times": {"this_property": ["r²SCAN single point with electric field gradients, 2 runs (12 atoms, spin-polarised): 24 s (7×7×7 k-mesh) and 88 s (9×9×9 k-mesh) on 16 vCPUs.", "r²SCAN single point (12 atoms, 7×7×7 k-mesh, spin-polarised): 64 s on 16 vCPUs (Intel Xeon).", "Together these used 47 vCPU-minutes."]}}